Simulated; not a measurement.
{"step": "CH3C* → CH3* + C*", "face": "HfN(100)", "about": "Part of a network of reactions for the thermal atomic layer deposition of HfN on itself. The slab was cut from the crystal at rev-vdW-DF2's lattice (a = 4.529 Å), and is 6.9 Å thick, with its lowest 50% of atoms held and Hf and N outermost. In rev-vdW-DF2 it had the lowest surface energy of 6 endings with the film's own formula, of 6 low-index faces that aren't polar, each in its smallest cell. In rev-vdW-DF2's tests of this slab with Cl, CO and an adatom, a finer k-mesh than the energies' moved an energy of adsorption by up to 0.02 eV (1.1%), a wider cell (where the site was the same) by 0.01 eV (0.6%), and more held layers by 0.07 eV (3.0%), where the percentages are of those energies' mean size. Its low work function can bring the program's warning of density in the vacuum, but 7.5 Å more vacuum moved the energies of NH₃, NH₂ and Br by at most 0.001 eV (0.1% of their binding). Vibrations are taken on a rigid slab, so by the reduced mass the stretch of a bond to one of its N, other than H's, can be a quarter or more too low.", "method": "Plane-wave PAW DFT in our DFT code. rev-vdW-DF2 made the structures and vibrations, from starts that learned potentials proposed, and r²SCAN+rVV10, optB88-vdW and RPBE are single points on those structures. optB88-vdW is close kin to rev-vdW-DF2, so their agreement shows little, and RPBE has no dispersion, so it binds large fragments too weakly. A star marks what is adsorbed. Each fragment is alone in its cell on a clean face, where a film that grows is crowded and rough. Energies are electronic, with no zero-point energy unless they say so. The slab is Hf40N40, with its lowest 40 atoms held, in a cell of 1.03 nm² by 22.5 Å, with a dipole correction. Its k-mesh is 2×2 shifted for structures and 3×3 for energies, which are extrapolated from a Gaussian smearing of 0.2 eV. Each energy had a search for lower electronic states. rev-vdW-DF2's also tested for a magnet, and the other methods have spin only where it found one. Wavenumbers are with the slab held still, so by the reduced mass the stretch of a bond to one of its atoms is too low, by up to about half where that atom is much the lighter. Reactants and products are each at their lowest found, and apart, from runs that aren't among those timed here. Atoms count as bonded within 1.22 times the sum of their covalent radii plus 0.1 Å, and hollows of different stacking aren't told apart.", "search": "The learned potential PET-MAD began 18 scans and 40 guesses with the bonds half made, and refined the lowest, which it also tried at 24 other places. Another learned potential climbed from 32 copies of the lowest tops. DFT tried 2 of the lowest paths, and a lower one may exist. Moves between sites and conformers are taken to be faster than the step. One calculator jumped between all these structures, which is the likely cause of any warning on its trajectory's energy.", "known_errors": ["Against 15 barriers of small molecules on Ru, Rh, Ir and NiAl, derived from measurements (three are those of functionals that match molecular beams, one of them RPBE), the mean absolute error was 0.41 eV (46% of the mean size) in rev-vdW-DF2, 0.50 (55%) in r²SCAN+rVV10, 0.35 (39%) in optB88-vdW and 0.16 (18%) in RPBE. On average rev-vdW-DF2 put the 7 from the gas 0.56 eV (77%) too low, the 5 splittings on the surface 0.29 eV (31%) too low and the 3 recombinations 0.28 eV (22%) too high. In rev-vdW-DF2, 29 differences between them of over 0.2 eV (0.87 on average) were 58% off, and 86% had the right sign. So rev-vdW-DF2 missed our pass mark (0.2 eV and 25%, with differences under 50% off and 85% right in sign). RPBE met it. Trends between faces are barely tested. No measured case had a halogen, a precursor or a large ligand, or was on Mo or a silicide.", "A random 162 steps were searched again on PET-MAD alone, about three times as hard and from another seed. In rev-vdW-DF2 its top was over 0.1 eV lower (about 14% of a typical barrier) in 24, and that much higher in 11. Only 10 of the lower ones were converged saddles that lead to the products, and those were at most 0.5 eV lower.", "As a test of the program alone, VASP made r²SCAN+rVV10 single points on the same structures for 1099 steps of smaller fragments without spin. Its barriers differed from our DFT code's by a mean 0.004 eV (0.6% of their mean size), and by at most 0.03."], "outcome": "The top is a saddle that was converged on DFT's forces, with a negative curvature along its mode. DFT relaxations from its two sides gave the structures before and after it. Those could stop at 0.05 eV/Å, so either may be a shelf and no true minimum.", "top_above_the_reactants_eV": {"rev-vdW-DF2": 1.37, "r²SCAN+rVV10": 1.38, "optB88-vdW": 1.33, "RPBE": 1.4, "range": "0.07 eV, 5% of their mean size (0.05 eV without RPBE)"}, "reaction_energy_eV": {"rev-vdW-DF2": -0.13, "r²SCAN+rVV10": -0.41, "optB88-vdW": -0.27, "RPBE": -0.34, "range": "0.28 eV, 97% of their mean size (0.28 eV without RPBE)", "signs": "agree"}, "rates": {"about": "By transition-state theory, at kT/h over the highest in free energy of the top and the two sides, with no tunnelling, diffusion or count of equivalent paths. Where two fragments meet, a constant is per site, and is to be multiplied by both coverages. The adsorbate's atoms vibrate harmonically on a rigid slab, with imaginary modes and those under 50 cm⁻¹ raised to that, which understates the entropy of what is loosely bound.", "°C": [200, 300, 400], "forward": {"rev-vdW-DF2_zero_point_change_to_the_top_eV": -0.1, "rev-vdW-DF2_prefactor_over_the_top_at_300_°C_per_s": "1.4e+13", "log10_rate_constant_per_s": {"rev-vdW-DF2": [-0.5, 2.0, 3.7], "r²SCAN+rVV10": [-0.6, 1.9, 3.6], "optB88-vdW": [0.0, 2.3, 4.0], "RPBE": [-0.8, 1.7, 3.5], "range": [0.8, 0.6, 0.5], "range_without_RPBE": [0.6, 0.4, 0.4]}}, "backward": {"rev-vdW-DF2_zero_point_change_to_the_top_eV": 0.0, "rev-vdW-DF2_prefactor_over_the_top_at_300_°C_per_s": "1.2e+12", "log10_rate_constant_per_s": {"rev-vdW-DF2": [-3.9, -1.1, 0.8], "r²SCAN+rVV10": [-7.0, -3.7, -1.3], "optB88-vdW": [-5.0, -2.0, 0.0], "RPBE": [-6.5, -3.3, -1.0], "range": [3.1, 2.6, 2.1], "range_without_RPBE": [3.1, 2.6, 2.1]}}}, "in_rev-vdW-DF2": {"apart": {"CH3C*": "C to 2 Hf and 1 N", "CH3*": "C to 1 Hf", "C*": "C to 4 Hf and 1 N"}, "along_the_path": {"before": {"eV_against_the_top_on_the_structures_mesh": -1.37, "parting_C1–C2_Å": 1.52, "bonded": "C to 2 Hf and 1 N"}, "top": {"eV_against_the_top_on_the_structures_mesh": 0.0, "parting_C1–C2_Å": 2.21, "bonded": "C to 3 Hf and 1 N; C to 1 Hf; H to 1 Hf"}, "after": {"eV_against_the_top_on_the_structures_mesh": -1.28, "parting_C1–C2_Å": 3.29, "bonded": "C to 4 Hf and 1 N; C to 1 Hf"}}, "at_the_top": {"bonds_to_the_slab_Å": {"C1–N(s)": [1.39], "C1–Hf(s)": [2.31, 2.43, 2.74], "C2–Hf(s)": [2.43], "H3–Hf(s)": [2.33]}, "own_bonds_Å": {"C2–H3": 1.13, "C2–H4": 1.1, "C2–H5": 1.09}, "bader_charge_e": -0.7, "bader_charges_e": {"C1": -0.32, "C2": -0.33, "H3": -0.06, "H4": -0.01, "H5": 0.02}, "work_function_eV": {"clean": 2.87, "with_it": 3.13}, "d_band_centre_of_the_bonded_atoms_when_clean_eV": 1.44, "largest_move_of_a_slab_atom_Å": 0.25, "wavenumbers_cm-1": "385i 92 161 246 322 355 563 638 800 1143 1325 1402 2655 3001 3068", "structure_Å": "C1 0.00 0.00 1.08; C2 -1.27 1.34 2.29; H3 -2.21 1.98 2.26; H4 -0.49 2.00 2.69; H5 -1.47 0.53 2.99; Hf(s) -2.10 1.39 0.01; Hf(s) -1.05 -1.71 -0.07; Hf(s) 2.04 -0.66 -0.06; N(s) -0.06 0.39 -0.25"}}, "run_times": ["a search for a fragment's poses with the learned potential PET-MAD (85 atoms): 130 s on 16 vCPUs (Intel Xeon).", "a search for a step's saddles with the learned potential PET-MAD (85 atoms): 906 s on 16 vCPUs (AMD EPYC).", "rev-vdW-DF2 search for a saddle and its ends in our DFT code, with the learned potential PET-MAD choosing the steps, 2 runs (85 atoms): 435 to 960 s each on 16 vCPUs (AMD EPYC, Intel Xeon).", "rev-vdW-DF2 relaxation of a slab in our DFT code (80 atoms): 41 s on 16 vCPUs (AMD EPYC).", "rev-vdW-DF2 single point on a slab in our DFT code, with a search for lower electronic states, 3 runs (80 to 85 atoms): 29 to 457 s each on 16 vCPUs (AMD EPYC).", "r²SCAN+rVV10 single point on a slab in our DFT code, with a search for lower electronic states, 2 runs (80 to 85 atoms): 363 to 399 s each on 16 vCPUs (Intel Xeon).", "optB88-vdW single point on a slab in our DFT code, with a search for lower electronic states, 2 runs (80 to 85 atoms): 149 to 164 s each on 16 vCPUs (Intel Xeon).", "RPBE single point on a slab in our DFT code, with a search for lower electronic states, 2 runs (80 to 85 atoms): 51 to 170 s each on 16 vCPUs (AMD EPYC, Intel Xeon).", "searches for saddles and their ends with a learned potential, and not DFT (85 atoms): 23 s on one shared H100.", "rev-vdW-DF2 force constants of an adsorbate by finite differences in our DFT code (85 atoms): 970 s on 16 vCPUs (AMD EPYC)."]}